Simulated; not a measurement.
{"material": "amorphous Si₀.₉Ta₀.₁O₁.₇₆N₀.₂ on InAs", "family": "amorphous insulators on silicon, germanium and other cubic channels", "design": {"channel": "InAs", "host": "Si", "guest": "Ta", "share": 0.1, "nitrogen": 0.1}, "what": "one periodic stack of amorphous Si₀.₉Ta₀.₁O₁.₇₆N₀.₂ and InAs(001), with two interfaces", "formula": "In48Ta6As40N12O113Si52", "method": "A stack is periodic, with two abrupt interfaces on InAs(001), and has no native oxide, interlayer, hydrogen or fixed charge. Both of the channel's faces end in In. The insulator has just enough extra anions to take the electrons of the faces' cut bonds. The insulator was melted and quenched between the faces by the learned potential PET-MAD, with every mass set to 25 u, under restraints that keep the channel whole, its back bonds free of anions, the anions apart and the film unpolarised. Then r²SCAN relaxed it for up to about eight steps at one k-point, with the channel's inner planes held, and lined up the two sides by the potentials at their atoms. The insulator's edges are medians over 6 cells of the glass alone, which PET-MAD quenched and r²SCAN relaxed. They are from PBE0 with 1/ε∞ of exact exchange, in one snapshot of PET-MAD's zero-point and 300 K vibrations. The channel's edges are HSE06's at r²SCAN's lattice, with the valence edge raised as spin–orbit coupling raises r²SCAN's. The code is our DFT code, but for the channel's lattice and spin–orbit shift and the glass's ε∞, which are VASP's.", "check_against_measurements": {"summary": "This method failed its check, against internal photoemission from one group on 12 channels and photoemission from seven groups on silicon. Between channels, a change in the insulator's conduction edge over the channel's valence edge was 0.68 eV off (root mean square), where 0.5 was allowed and predicting no change gives 0.70. A change of insulator was 0.69 eV off for electrons, against 0.64, and 0.87 for holes, against 0.92. Without silica, both were about twice as far off as predicting no change. Against internal photoemission, the conduction edges of insulators other than silica lay 0.5 eV too low on silicon, on average, and 0.5 eV too high on germanium. Barriers for holes were 0.7 eV too high on average, and Al₂O₃'s and HfO₂'s on silicon 0.9 to 2.3 eV too high. Nine of the alloy channels weren't compared, SiGe among them. The channel's gap, which the barrier for electrons subtracts, is unchecked, as are the density, the permittivity and the bonds.", "properties": {}}, "caveats": ["The potential feels no long-range field, and it sets where the ions near the interface end up, and so the interface's dipole. Melting eight pairs again in r²SCAN moved their mean barriers by up to 0.7 eV, and the standard errors leave that out.", "A stack has a gap if r²SCAN gives it over 0.3 eV at its one k-point. The others are averaged in, and the mean is unsound if they are the majority.", "By our own rule, a cell is partly crystallised if its cations' strongest Bragg peak is over half a perfect crystal's. Glassy ones have 0.15 to 0.4 of it, and some lie between.", "The hybrid's gaps of these glasses can miss those of real films by about 2 eV either way. Silica's is 9.9 eV against a measured 8.9 (Afanas'ev and Stesmans, 2000)."], "this_stack": {"electron_barrier_ev": 4.373, "hole_barrier_ev": 3.405, "r2scan_gap_at_one_k_point_ev": 0.968}, "mean_of_all_stacks": {"electron_barrier_ev": null, "hole_barrier_ev": null, "percent_with_a_gap": 30.0}, "partly_crystallised": false, "strongest_bragg_peak_of_the_cations": 0.169, "mean_atom_of_the_channel_faces": {"bonds_to_insulator_anions": 2.125, "bonds_to_insulator_cations": 0.188, "bonds_along_the_face": 0.0, "share_with_under_four_bonds": 0.062}, "largest_force_left_ev_angstrom": 0.085, "quench_ps": 13.8, "structure_from_learned_potential": {"lattice_angstrom": [[12.219, 0.0, 0.0], [0.0, 12.219, 0.0], [0.0, 0.0, 33.858]], "sites_fractional": [["In", 0.0306, 0.042, 0.4563], ["In", 0.2486, 0.2432, 0.4612], ["In", 0.0211, 0.4946, 0.4377], ["In", 0.2593, 0.7614, 0.4516], ["In", 0.4718, 0.9552, 0.4494], ["In", 0.769, 0.2888, 0.4475], ["In", 0.5069, 0.5351, 0.4406], ["In", 0.7821, 0.7217, 0.4499], ["As", 0.1492, 0.3613, 0.404], ["As", 0.3816, 0.1248, 0.4122], ["As", 0.1284, 0.895, 0.4095], ["As", 0.3733, 0.6482, 0.399], ["As", 0.6199, 0.3826, 0.4045], ["As", 0.8791, 0.1352, 0.41], ["As", 0.6455, 0.8709, 0.4122], ["As", 0.8833, 0.6132, 0.3956], ["In", 0.0039, 0.2509, 0.3608], ["In", 0.2547, 0.0082, 0.3623], ["In", 0.0112, 0.7615, 0.3627], ["In", 0.2556, 0.5054, 0.3595], ["In", 0.4985, 0.2467, 0.3618], ["In", 0.7554, 0.0044, 0.3629], ["In", 0.5146, 0.7632, 0.3597], ["In", 0.745, 0.4963, 0.3572], ["As", 0.125, 0.125, 0.3158], ["As", 0.375, 0.375, 0.3158], ["As", 0.125, 0.625, 0.3158], ["As", 0.375, 0.875, 0.3158], ["As", 0.625, 0.125, 0.3158], ["As", 0.875, 0.375, 0.3158], ["As", 0.625, 0.625, 0.3158], ["As", 0.875, 0.875, 0.3158], ["In", 0.0, 0.0, 0.2707], ["In", 0.25, 0.25, 0.2707], ["In", 0.0, 0.5, 0.2707], ["In", 0.25, 0.75, 0.2707], ["In", 0.5, 0.0, 0.2707], ["In", 0.75, 0.25, 0.2707], ["In", 0.5, 0.5, 0.2707], ["In", 0.75, 0.75, 0.2707], ["As", 0.125, 0.375, 0.2256], ["As", 0.375, 0.125, 0.2256], ["As", 0.125, 0.875, 0.2256], ["As", 0.375, 0.625, 0.2256], ["As", 0.625, 0.375, 0.2256], ["As", 0.875, 0.125, 0.2256], ["As", 0.625, 0.875, 0.2256], ["As", 0.875, 0.625, 0.2256], ["In", 0.0, 0.25, 0.1804], ["In", 0.25, 0.0, 0.1804], ["In", 0.0, 0.75, 0.1804], ["In", 0.25, 0.5, 0.1804], ["In", 0.5, 0.25, 0.1804], ["In", 0.75, 0.0, 0.1804], ["In", 0.5, 0.75, 0.1804], ["In", 0.75, 0.5, 0.1804], ["As", 0.125, 0.125, 0.1353], ["As", 0.375, 0.375, 0.1353], ["As", 0.125, 0.625, 0.1353], ["As", 0.375, 0.875, 0.1353], ["As", 0.625, 0.125, 0.1353], ["As", 0.875, 0.375, 0.1353], ["As", 0.625, 0.625, 0.1353], ["As", 0.875, 0.875, 0.1353], ["In", 0.9937, 0.0081, 0.091], ["In", 0.2347, 0.269, 0.0924], ["In", 0.9937, 0.5045, 0.0886], ["In", 0.2418, 0.7562, 0.092], ["In", 0.482, 0.0214, 0.0911], ["In", 0.745, 0.2575, 0.085], ["In", 0.5046, 0.4907, 0.0929], ["In", 0.7484, 0.7552, 0.0943], ["As", 0.1266, 0.392, 0.0415], ["As", 0.3526, 0.149, 0.0472], ["As", 0.1291, 0.8927, 0.0468], ["As", 0.3622, 0.6083, 0.0553], ["As", 0.6005, 0.3789, 0.0371], ["As", 0.8854, 0.1341, 0.041], ["As", 0.6252, 0.892, 0.0563], ["As", 0.8758, 0.6485, 0.0463], ["In", 0.0477, 0.2353, 0.9967], ["In", 0.249, 0.0142, 0.9964], ["In", 0.9908, 0.7887, 0.0029], ["In", 0.2664, 0.5085, 0.9945], ["In", 0.4308, 0.2819, 0.992], ["In", 0.7519, 0.9974, 0.0063], ["In", 0.5068, 0.7382, 0.0297], ["In", 0.7304, 0.5346, 0.0079], ["Si", 0.8571, 0.3628, 0.9566], ["N", 0.1794, 0.7953, 0.8818], ["Si", 0.5473, 0.4817, 0.5605], ["Ta", 0.24, 0.1632, 0.6037], ["O", 0.1625, 0.6214, 0.725], ["O", 0.4824, 0.4047, 0.7833], ["Ta", 0.5448, 0.7613, 0.9362], ["O", 0.9353, 0.3214, 0.6917], ["N", 0.3896, 0.8362, 0.4843], ["Si", 0.1216, 0.3197, 0.7815], ["O", 0.2345, 0.873, 0.9539], ["Si", 0.7403, 0.2122, 0.785], ["O", 0.4592, 0.0957, 0.869], ["O", 0.1088, 0.6684, 0.4436], ["O", 0.4904, 0.8338, 0.5644], ["O", 0.2784, 0.3083, 0.621], ["Si", 0.5233, 0.1115, 0.7533], ["O", 0.891, 0.425, 0.5493], ["O", 0.723, 0.2429, 0.501], ["O", 0.6088, 0.278, 0.6532], ["O", 0.4203, 0.4518, 0.5577], ["Si", 0.4857, 0.0928, 0.5592], ["O", 0.1151, 0.1714, 0.6415], ["Si", 0.9102, 0.3337, 0.7381], ["O", 0.6866, 0.8179, 0.9268], ["Si", 0.4563, 0.7123, 0.8064], ["O", 0.9986, 0.2816, 0.7679], ["Si", 0.3216, 0.9422, 0.6551], ["O", 0.9946, 0.1618, 0.8706], ["O", 0.3084, 0.9138, 0.7015], ["Si", 0.816, 0.8067, 0.9362], ["O", 0.7617, 0.2724, 0.9445], ["Si", 0.2188, 0.8423, 0.5834], ["O", 0.2217, 0.4538, 0.6761], ["Si", 0.2095, 0.4986, 0.7212], ["Si", 0.6481, 0.8363, 0.8213], ["O", 0.2382, 0.6568, 0.9679], ["O", 0.5099, 0.9916, 0.7341], ["Ta", 0.286, 0.1012, 0.806], ["O", 0.6476, 0.8749, 0.7736], ["O", 0.2433, 0.7138, 0.5777], ["Si", 0.05, 0.9967, 0.5635], ["Si", 0.1694, 0.6342, 0.5493], ["O", 0.2994, 0.4865, 0.8139], ["O", 0.0853, 0.9814, 0.9133], ["O", 0.2982, 0.9119, 0.5548], ["O", 0.604, 0.6804, 0.9808], ["Si", 0.1896, 0.4799, 0.8406], ["O", 0.7678, 0.7552, 0.6832], ["N", 0.3333, 0.3889, 0.9577], ["O", 0.6322, 0.8394, 0.6276], ["Si", 0.8845, 0.1046, 0.8533], ["O", 0.4674, 0.0095, 0.5211], ["O", 0.3341, 0.4955, 0.7366], ["O", 0.1301, 0.722, 0.515], ["Si", 0.2838, 0.358, 0.9115], ["O", 0.8893, 0.4635, 0.7456], ["O", 0.9245, 0.212, 0.547], ["O", 0.7514, 0.6158, 0.8751], ["O", 0.5863, 0.9334, 0.8449], ["O", 0.6291, 0.6327, 0.4721], ["Si", 0.6934, 0.2028, 0.5435], ["Si", 0.6579, 0.5746, 0.5141], ["O", 0.9731, 0.3059, 0.9491], ["O", 0.2358, 0.4614, 0.8857], ["O", 0.7899, 0.585, 0.5149], ["O", 0.8761, 0.0832, 0.7308], ["N", 0.6011, 0.2617, 0.8861], ["O", 0.774, 0.8282, 0.8312], ["O", 0.5688, 0.8053, 0.7045], ["Si", 0.6681, 0.8369, 0.6733], ["Si", 0.5089, 0.0294, 0.9572], ["O", 0.2943, 0.3325, 0.5091], ["Si", 0.1902, 0.136, 0.6787], ["O", 0.1128, 0.7133, 0.6581], ["O", 0.1262, 0.8362, 0.7272], ["N", 0.2949, 0.0782, 0.6487], ["Si", 0.4088, 0.8863, 0.5299], ["O", 0.7944, 0.2751, 0.7486], ["O", 0.7754, 0.3354, 0.8682], ["O", 0.555, 0.6386, 0.9026], ["Si", 0.1248, 0.8551, 0.9202], ["O", 0.9611, 0.5091, 0.6539], ["O", 0.9407, 0.0287, 0.5893], ["O", 0.8589, 0.8622, 0.743], ["O", 0.8669, 0.4134, 0.4696], ["O", 0.8274, 0.1557, 0.8139], ["O", 0.3743, 0.9063, 0.8574], ["O", 0.6173, 0.4457, 0.5199], ["Ta", 0.7733, 0.9895, 0.7372], ["O", 0.5145, 0.197, 0.7179], ["O", 0.0389, 0.7868, 0.9464], ["Si", 0.8868, 0.4918, 0.5082], ["Si", 0.3876, 0.4949, 0.7793], ["Ta", 0.1228, 0.1294, 0.9004], ["O", 0.3695, 0.1382, 0.5734], ["N", 0.6504, 0.3032, 0.8036], ["Si", 0.4773, 0.206, 0.8948], ["Si", 0.8848, 0.0856, 0.5505], ["N", 0.5838, 0.713, 0.8301], ["O", 0.6976, 0.5, 0.7804], ["Si", 0.5352, 0.8668, 0.7447], ["O", 0.4216, 0.3581, 0.6778], ["Si", 0.0975, 0.7231, 0.7055], ["O", 0.9742, 0.7618, 0.8348], ["Si", 0.4836, 0.965, 0.8741], ["Si", 0.8482, 0.744, 0.721], ["O", 0.9289, 0.7693, 0.479], ["Si", 0.6499, 0.3538, 0.8509], ["O", 0.9593, 0.593, 0.8846], ["Si", 0.8781, 0.3127, 0.5732], ["O", 0.6058, 0.3856, 0.7222], ["Si", 0.9047, 0.39, 0.6524], ["O", 0.3755, 0.7477, 0.9105], ["Si", 0.8216, 0.5468, 0.773], ["O", 0.8995, 0.5703, 0.8109], ["Ta", 0.0079, 0.636, 0.6264], ["O", 0.1839, 0.27, 0.9109], ["O", 0.6013, 0.4787, 0.8531], ["O", 0.145, 0.0866, 0.5679], ["O", 0.0938, 0.8757, 0.5713], ["O", 0.1429, 0.0491, 0.7096], ["Si", 0.6782, 0.3483, 0.6207], ["O", 0.8275, 0.4711, 0.9296], ["O", 0.9731, 0.0154, 0.521], ["O", 0.9668, 0.6999, 0.7096], ["O", 0.3511, 0.7103, 0.8348], ["Si", 0.5283, 0.895, 0.6051], ["Si", 0.3366, 0.4536, 0.5192], ["O", 0.7942, 0.6613, 0.752], ["Si", 0.9897, 0.6294, 0.8397], ["Si", 0.6238, 0.6084, 0.8628], ["Si", 0.307, 0.7936, 0.869], ["O", 0.42, 0.0001, 0.9902], ["O", 0.2433, 0.2479, 0.6967], ["O", 0.3839, 0.2961, 0.8872], ["Si", 0.2926, 0.3433, 0.6673], ["Si", 0.3065, 0.7583, 0.9529], ["O", 0.594, 0.4366, 0.6019], ["O", 0.2353, 0.5316, 0.5334], ["O", 0.1463, 0.1238, 0.9644], ["O", 0.4585, 0.6048, 0.7808], ["Si", 0.8453, 0.5852, 0.9074], ["O", 0.8439, 0.8711, 0.9772], ["O", 0.45, 0.8123, 0.7747], ["N", 0.0015, 0.5559, 0.4958], ["O", 0.7112, 0.9597, 0.6876], ["N", 0.7426, 0.2801, 0.5827], ["O", 0.0698, 0.5952, 0.5775], ["O", 0.5624, 0.1936, 0.5481], ["O", 0.1478, 0.1281, 0.4817], ["O", 0.5871, 0.6112, 0.5534], ["O", 0.8407, 0.4039, 0.0012], ["O", 0.2223, 0.0945, 0.862], ["N", 0.24, 0.9827, 0.7768], ["Si", 0.6098, 0.403, 0.7697], ["O", 0.7543, 0.0798, 0.5477], ["O", 0.4216, 0.7785, 0.9771], ["O", 0.4424, 0.1276, 0.7893], ["Si", 0.7357, 0.2384, 0.8997], ["O", 0.1144, 0.5888, 0.8338], ["O", 0.6307, 0.0558, 0.9722], ["Si", 0.2047, 0.9444, 0.7314], ["O", 0.1147, 0.3789, 0.8253], ["O", 0.7912, 0.1212, 0.8879], ["O", 0.2324, 0.8771, 0.6288], ["O", 0.8378, 0.6757, 0.943], ["Si", 0.0316, 0.6861, 0.4833], ["O", 0.5485, 0.0221, 0.593], ["O", 0.6638, 0.1078, 0.7657], ["O", 0.8986, 0.7204, 0.6161], ["O", 0.8786, 0.8514, 0.8979], ["O", 0.1413, 0.4185, 0.7494], ["Si", 0.8912, 0.8543, 0.8506], ["O", 0.3967, 0.5144, 0.4837], ["O", 0.4696, 0.1596, 0.9412], ["O", 0.9463, 0.324, 0.6138], ["O", 0.7736, 0.4081, 0.6464], ["N", 0.5069, 0.93, 0.9215], ["O", 0.4381, 0.8982, 0.6399], ["Si", 0.5363, 0.3066, 0.692], ["O", 0.9181, 0.981, 0.8407], ["N", 0.2121, 0.2184, 0.7864]]}, "structure_after_r2scan": {"lattice_angstrom": [[12.219, 0.0, 0.0], [0.0, 12.219, 0.0], [0.0, 0.0, 33.858]], "sites_fractional": [["In", 0.0334, 0.0299, 0.4551], ["In", 0.2492, 0.235, 0.458], ["In", 0.0151, 0.4828, 0.4348], ["In", 0.263, 0.7335, 0.4531], ["In", 0.4705, 0.9432, 0.4511], ["In", 0.7639, 0.2763, 0.4468], ["In", 0.5025, 0.5322, 0.4442], ["In", 0.7837, 0.7177, 0.4504], ["As", 0.1494, 0.3548, 0.4019], ["As", 0.3832, 0.1137, 0.4122], ["As", 0.1335, 0.8822, 0.411], ["As", 0.3773, 0.6394, 0.397], ["As", 0.6135, 0.3779, 0.4066], ["As", 0.8791, 0.1265, 0.4098], ["As", 0.6467, 0.8675, 0.4133], ["As", 0.8796, 0.6087, 0.395], ["In", 0.9998, 0.2464, 0.3608], ["In", 0.251, 0.003, 0.3629], ["In", 0.0094, 0.7587, 0.3634], ["In", 0.2528, 0.5021, 0.3591], ["In", 0.4958, 0.2434, 0.3623], ["In", 0.7534, 0.0019, 0.363], ["In", 0.5157, 0.7629, 0.3601], ["In", 0.7383, 0.4905, 0.3583], ["As", 0.125, 0.125, 0.3158], ["As", 0.375, 0.375, 0.3158], ["As", 0.125, 0.625, 0.3158], ["As", 0.375, 0.875, 0.3158], ["As", 0.625, 0.125, 0.3158], ["As", 0.875, 0.375, 0.3158], ["As", 0.625, 0.625, 0.3158], ["As", 0.875, 0.875, 0.3158], ["In", 0.0, 0.0, 0.2707], ["In", 0.25, 0.25, 0.2707], ["In", 0.0, 0.5, 0.2707], ["In", 0.25, 0.75, 0.2707], ["In", 0.5, 0.0, 0.2707], ["In", 0.75, 0.25, 0.2707], ["In", 0.5, 0.5, 0.2707], ["In", 0.75, 0.75, 0.2707], ["As", 0.125, 0.375, 0.2256], ["As", 0.375, 0.125, 0.2256], ["As", 0.125, 0.875, 0.2256], ["As", 0.375, 0.625, 0.2256], ["As", 0.625, 0.375, 0.2256], ["As", 0.875, 0.125, 0.2256], ["As", 0.625, 0.875, 0.2256], ["As", 0.875, 0.625, 0.2256], ["In", 0.0, 0.25, 0.1804], ["In", 0.25, 0.0, 0.1804], ["In", 0.0, 0.75, 0.1804], ["In", 0.25, 0.5, 0.1804], ["In", 0.5, 0.25, 0.1804], ["In", 0.75, 0.0, 0.1804], ["In", 0.5, 0.75, 0.1804], ["In", 0.75, 0.5, 0.1804], ["As", 0.125, 0.125, 0.1353], ["As", 0.375, 0.375, 0.1353], ["As", 0.125, 0.625, 0.1353], ["As", 0.375, 0.875, 0.1353], ["As", 0.625, 0.125, 0.1353], ["As", 0.875, 0.375, 0.1353], ["As", 0.625, 0.625, 0.1353], ["As", 0.875, 0.875, 0.1353], ["In", 0.9971, 0.0028, 0.0898], ["In", 0.2394, 0.2648, 0.0908], ["In", 0.9998, 0.4996, 0.0886], ["In", 0.2449, 0.7517, 0.0907], ["In", 0.4859, 0.0171, 0.0906], ["In", 0.7488, 0.2486, 0.0846], ["In", 0.506, 0.4889, 0.0916], ["In", 0.7508, 0.7516, 0.0931], ["As", 0.1274, 0.3844, 0.0393], ["As", 0.3519, 0.1372, 0.0457], ["As", 0.1262, 0.882, 0.0444], ["As", 0.3618, 0.602, 0.0525], ["As", 0.5978, 0.3621, 0.0374], ["As", 0.8847, 0.123, 0.0388], ["As", 0.6249, 0.8866, 0.0547], ["As", 0.8779, 0.638, 0.0452], ["In", 0.0473, 0.224, 0.9945], ["In", 0.2467, 0.0003, 0.9936], ["In", 0.9852, 0.7774, 0.9993], ["In", 0.2668, 0.4979, 0.9914], ["In", 0.4236, 0.2656, 0.9886], ["In", 0.7488, 0.987, 0.0027], ["In", 0.502, 0.7377, 0.0263], ["In", 0.7486, 0.4972, 0.0125], ["Si", 0.8591, 0.3382, 0.9533], ["N", 0.1704, 0.7877, 0.8781], ["Si", 0.5469, 0.468, 0.5589], ["Ta", 0.2389, 0.1323, 0.6026], ["O", 0.1581, 0.5946, 0.7195], ["O", 0.477, 0.3887, 0.7817], ["Ta", 0.5372, 0.7495, 0.9326], ["O", 0.9325, 0.304, 0.6903], ["N", 0.3922, 0.8155, 0.4828], ["Si", 0.1165, 0.2957, 0.7793], ["O", 0.2271, 0.8606, 0.9506], ["Si", 0.733, 0.1919, 0.7823], ["O", 0.4527, 0.0806, 0.865], ["O", 0.1086, 0.6529, 0.4419], ["O", 0.4877, 0.8034, 0.5638], ["O", 0.2725, 0.2794, 0.618], ["Si", 0.5169, 0.088, 0.7496], ["O", 0.8932, 0.4024, 0.5472], ["O", 0.7107, 0.2225, 0.4987], ["O", 0.6056, 0.2549, 0.6503], ["O", 0.4187, 0.4466, 0.5557], ["Si", 0.4897, 0.0618, 0.5606], ["O", 0.1142, 0.1366, 0.6396], ["Si", 0.9045, 0.3151, 0.7367], ["O", 0.6797, 0.8022, 0.919], ["Si", 0.4473, 0.6928, 0.8045], ["O", 0.9916, 0.2609, 0.7664], ["Si", 0.3208, 0.9153, 0.6549], ["O", 0.9887, 0.1442, 0.8653], ["O", 0.3062, 0.8853, 0.701], ["Si", 0.8056, 0.7897, 0.9328], ["O", 0.7618, 0.2507, 0.9415], ["Si", 0.2168, 0.8151, 0.583], ["O", 0.2156, 0.426, 0.6726], ["Si", 0.2044, 0.4716, 0.7177], ["Si", 0.6408, 0.8147, 0.8192], ["O", 0.2305, 0.6427, 0.964], ["O", 0.5083, 0.9675, 0.7306], ["Ta", 0.2813, 0.0789, 0.8044], ["O", 0.6429, 0.8513, 0.7714], ["O", 0.239, 0.6857, 0.578], ["Si", 0.0493, 0.9698, 0.5622], ["Si", 0.1624, 0.611, 0.5491], ["O", 0.2903, 0.4686, 0.8099], ["O", 0.0734, 0.9702, 0.9119], ["O", 0.2956, 0.8815, 0.5531], ["O", 0.5989, 0.6887, 0.9779], ["Si", 0.1831, 0.4598, 0.8378], ["O", 0.7631, 0.7251, 0.6849], ["N", 0.3302, 0.3751, 0.9545], ["O", 0.6279, 0.8, 0.6272], ["Si", 0.8796, 0.0826, 0.8496], ["O", 0.4694, 0.9822, 0.5215], ["O", 0.3293, 0.4679, 0.7328], ["O", 0.1366, 0.6999, 0.5131], ["Si", 0.2808, 0.3425, 0.9084], ["O", 0.8821, 0.4451, 0.7437], ["O", 0.9256, 0.1904, 0.5451], ["O", 0.7431, 0.5933, 0.8746], ["O", 0.5782, 0.9144, 0.8413], ["O", 0.6319, 0.6273, 0.4735], ["Si", 0.6927, 0.1791, 0.5417], ["Si", 0.6608, 0.5635, 0.5144], ["O", 0.974, 0.2807, 0.9435], ["O", 0.2325, 0.4451, 0.8825], ["O", 0.7922, 0.5666, 0.5156], ["O", 0.8634, 0.0663, 0.7202], ["N", 0.5975, 0.2421, 0.8838], ["O", 0.7661, 0.8073, 0.83], ["O", 0.5615, 0.7759, 0.7037], ["Si", 0.6626, 0.804, 0.6731], ["Si", 0.5042, 0.0148, 0.9543], ["O", 0.3141, 0.3259, 0.5022], ["Si", 0.1888, 0.1068, 0.6777], ["O", 0.0938, 0.7012, 0.6563], ["O", 0.125, 0.809, 0.7272], ["N", 0.2957, 0.0513, 0.6488], ["Si", 0.409, 0.859, 0.5294], ["O", 0.7887, 0.2552, 0.7462], ["O", 0.771, 0.3166, 0.8656], ["O", 0.5453, 0.6193, 0.9016], ["Si", 0.1172, 0.8447, 0.9173], ["O", 0.955, 0.4904, 0.651], ["O", 0.9403, 0.0053, 0.5875], ["O", 0.8536, 0.8475, 0.7409], ["O", 0.8639, 0.3997, 0.4678], ["O", 0.8194, 0.1285, 0.8097], ["O", 0.3675, 0.8918, 0.8536], ["O", 0.6097, 0.437, 0.5159], ["Ta", 0.7659, 0.9722, 0.7325], ["O", 0.507, 0.1707, 0.7132], ["O", 0.0344, 0.772, 0.9435], ["Si", 0.8879, 0.474, 0.5073], ["Si", 0.3803, 0.4759, 0.7761], ["Ta", 0.1142, 0.1167, 0.8977], ["O", 0.3722, 0.1041, 0.5747], ["N", 0.6441, 0.2831, 0.8014], ["Si", 0.4721, 0.189, 0.8918], ["Si", 0.8871, 0.0638, 0.5486], ["N", 0.5754, 0.6912, 0.8281], ["O", 0.69, 0.4796, 0.7769], ["Si", 0.5307, 0.8431, 0.7431], ["O", 0.4167, 0.3325, 0.6733], ["Si", 0.0901, 0.6998, 0.7044], ["O", 0.964, 0.7367, 0.8316], ["Si", 0.4771, 0.9496, 0.8705], ["Si", 0.8435, 0.7243, 0.7231], ["O", 0.9335, 0.7558, 0.4791], ["Si", 0.6448, 0.3351, 0.8488], ["O", 0.9518, 0.5733, 0.8843], ["Si", 0.8791, 0.291, 0.5716], ["O", 0.5968, 0.3602, 0.7199], ["Si", 0.9016, 0.3699, 0.6507], ["O", 0.3663, 0.7349, 0.907], ["Si", 0.8154, 0.5253, 0.7728], ["O", 0.8916, 0.5391, 0.8117], ["Ta", 0.9927, 0.6211, 0.6242], ["O", 0.1814, 0.255, 0.9079], ["O", 0.5943, 0.459, 0.8512], ["O", 0.1472, 0.0568, 0.5652], ["O", 0.0909, 0.848, 0.5706], ["O", 0.1409, 0.0201, 0.7083], ["Si", 0.6765, 0.3245, 0.6182], ["O", 0.8243, 0.4526, 0.9306], ["O", 0.9758, 0.9932, 0.5193], ["O", 0.9612, 0.6767, 0.7122], ["O", 0.3414, 0.6936, 0.8325], ["Si", 0.5276, 0.8616, 0.6049], ["Si", 0.3339, 0.4477, 0.5178], ["O", 0.7922, 0.6461, 0.756], ["Si", 0.9807, 0.6055, 0.8389], ["Si", 0.6151, 0.5887, 0.8623], ["Si", 0.298, 0.7804, 0.8657], ["O", 0.4177, 0.9857, 0.9882], ["O", 0.2385, 0.2221, 0.6941], ["O", 0.381, 0.2811, 0.884], ["Si", 0.2873, 0.316, 0.6642], ["Si", 0.2985, 0.7454, 0.9495], ["O", 0.5934, 0.4119, 0.5982], ["O", 0.2219, 0.5018, 0.5353], ["O", 0.1457, 0.1114, 0.9623], ["O", 0.4448, 0.5895, 0.7765], ["Si", 0.8375, 0.5664, 0.9072], ["O", 0.8341, 0.8564, 0.9735], ["O", 0.4436, 0.7952, 0.7737], ["N", 0.0011, 0.5393, 0.4939], ["O", 0.7031, 0.9295, 0.6845], ["N", 0.7437, 0.2569, 0.5805], ["O", 0.0546, 0.5839, 0.5747], ["O", 0.5634, 0.1646, 0.5496], ["O", 0.135, 0.136, 0.4795], ["O", 0.5944, 0.5955, 0.555], ["O", 0.8539, 0.3701, 0.9994], ["O", 0.2135, 0.0771, 0.8601], ["N", 0.2404, 0.9569, 0.7761], ["Si", 0.6031, 0.382, 0.7673], ["O", 0.7572, 0.0576, 0.5435], ["O", 0.4114, 0.7663, 0.9739], ["O", 0.4355, 0.1057, 0.7852], ["Si", 0.7324, 0.2181, 0.8968], ["O", 0.1057, 0.5672, 0.8321], ["O", 0.6267, 0.0433, 0.9681], ["Si", 0.2032, 0.9175, 0.7312], ["O", 0.1111, 0.3571, 0.8226], ["O", 0.7867, 0.101, 0.8842], ["O", 0.2309, 0.8526, 0.6278], ["O", 0.8286, 0.6596, 0.9417], ["Si", 0.0335, 0.669, 0.4823], ["O", 0.5544, 0.9878, 0.5928], ["O", 0.6567, 0.0889, 0.7619], ["O", 0.8784, 0.6983, 0.6137], ["O", 0.8761, 0.8293, 0.8955], ["O", 0.1359, 0.3927, 0.7461], ["Si", 0.8848, 0.832, 0.8483], ["O", 0.3798, 0.5321, 0.485], ["O", 0.4613, 0.1433, 0.9381], ["O", 0.9456, 0.3026, 0.6125], ["O", 0.7706, 0.3854, 0.6439], ["N", 0.4995, 0.9176, 0.9182], ["O", 0.4358, 0.8696, 0.6389], ["Si", 0.5307, 0.2818, 0.6888], ["O", 0.9126, 0.9583, 0.8378], ["N", 0.2064, 0.1937, 0.7833]]}, "definitions": "The barrier for holes is the channel's valence edge less the insulator's, and that for electrons is the insulator's conduction edge less the channel's. By our own rule, the glass's valence edge passes over one filled level for every 20 anions, which in oxides usually puts it 0.2 to 0.7 eV under the highest, and with nitrogen can put it further. Its conduction edge passes over up to as many empty levels that are spread over fewer than ten atoms.", "notes_on_the_results": {"why_null": "Most of this design's stacks have no gap, so charge can cross their interfaces and pin the line-up. The mean barriers are left null, as are those of each stack with no gap."}, "run_times": ["r²SCAN and HSE06 on the channel's crystal in our DFT code (8 atoms): 52 s on 16 vCPUs (AMD EPYC).", "melt, quench and vibrations of the glass with PET-MAD, 6 runs (115 atoms): 2,370 to 4,252 s each on 4 vCPUs (AMD EPYC).", "r²SCAN relaxation of the glass in our DFT code, 6 runs (115 atoms): 132 to 365 s each on 16 vCPUs (AMD EPYC, Intel Xeon).", "levels of the glass in our DFT code, once with HSE06 and twice with dielectric-dependent PBE0, 6 runs (115 atoms): 312 to 806 s each on 16 vCPUs (AMD EPYC, Intel Xeon).", "melt and quench of the insulator on the channel with PET-MAD, 10 runs (271 atoms): 1,083 to 1,576 s each on 16 vCPUs (AMD EPYC).", "r²SCAN relaxation of the stack in our DFT code, 10 runs (271 atoms): 432 to 842 s each on 16 vCPUs (AMD EPYC, Intel Xeon)."]}